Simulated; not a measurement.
{"formula": "HgP2", "space_group": "R3m", "property": "point defect", "of": {"defect": "P vacancy", "site_is_one_of": [["P", "3a", 0, 0, 0.1975], ["P", "3a", 0, 0, 0.4753]]}, "method": {"name": "r²SCAN+rVV10 supercell at one k-point, searched from several starting structures in PBEsol, corrected for its size, and set against HSE06's band edges", "program": "VASP 6.6.1, with our DFT code for the band edges and the permittivity, and pydefect 0.10.1 for the correction"}, "notes": ["Charges from +3 to −3 were calculated, in a supercell of 48 atoms whose images lie 10.6 Å apart. There, at one mean-value k-point, away from Γ, VASP relaxed 20 defect structures with PBEsol, and then, with r²SCAN+rVV10, the best at each charge that the defect held. A relaxation stops, often at its first step in the second functional, once it is predicted to gain under 4 meV more in the first or 8 meV in the second, and that gain is counted. One that runs out of steps may have up to 50 meV left. The size correction (after Kumagai and Oba) uses a static permittivity of 11 to 21 by axis.", "Only the nearest neighbours are listed, so longer bonds may be left out.", "The remaining notes are on the crystal's structure and ground state.", "Without spin–orbit coupling, a narrow gap in r²SCAN+rVV10 of a compound of Sb, Te, Hg or Tl can be too wide as well as too narrow."], "caution": "Some of these results are doubtful; see the notes after them.", "structure": {"cell": {"a": 3.263, "c": 22.164}, "sites": [["Hg", "3a", 0, 0, 0], ["P", "3a", 0, 0, 0.1975], ["P", "3a", 0, 0, 0.4753]], "relaxed_in": "r²SCAN+rVV10", "starting_structure": "a calculated one from the Alexandria database"}, "values": {"stable_charges": null, "transition_levels": null, "formation_energy_with_fermi_level_at_valence_band_top_eV": null, "formation_energy_with_fermi_level_in_mid_gap_eV": null}, "ground_state": {"method": "r²SCAN+rVV10", "program": "our DFT code", "energy_above_hull_meV_per_atom": 41, "magnetic_order": "none"}, "notes_on_the_results": {"notes": ["The band edges are HSE06's, by our DFT code, 0.7 eV apart. Aligned by the mean electrostatic potential, HSE06's valence-band top lies 0.05 eV above r²SCAN+rVV10's, and its conduction-band bottom 0.06 eV above r²SCAN+rVV10's, whose gap is 0.73 eV with the supercell's settings. These values leave out spin–orbit coupling, which narrows the ground state's gap by 0.06 eV. Unless it is said below, a deep level stays put while those edges move, so its depth changes by that edge's shift.", "The defect's levels aren't settled, since at a charge of +3 and +1 the whole cell rearranged. Started from the same rearrangement, the perfect supercell gains nothing that matters in PBEsol, so the rearrangement is the defect's own, and reaches too far for this cell.", "The study goes on without counting those runs of the defect, so none of the numbers below is settled. That leaves no calculated state at a charge of +3 and +1, though one there may be stable. It may lie far lower, so any formation energy below may be far too high, and any charge beyond those that were calculated is a guess. As the Fermi level rises through the gap, the defect's charge goes from 0 to −1. (0/−1) lies 0.43 eV above the valence-band top and 0.31 eV below the conduction-band bottom.", "At a charge of 0, with one unpaired electron and 52% of the atoms' spin on two P, one Hg atom nearby moves 2.4 Å, and then has 1 P at 2.59 Å and 3 Hg at 2.73 to 3.03 Å, while one other Hg atom moves 1.3 Å towards the site. At a charge of −1, one Hg atom nearby moves 2.2 Å, and then has 1 P at 2.60 Å and 3 Hg at 2.75 to 3.01 Å.", "Formation energy, not settled: 1.58 eV with the Fermi level in mid-gap (1.58 eV at the valence-band top and 1.27 eV at the conduction-band bottom), under the conditions of growth that favour the defect most, with a chemical potential, counted from the element at 0 K, of 0.00 eV for P, in equilibrium with elemental P. These energies put the crystal 41 meV per atom above its competing phases of other formulas, so it is taken as level with them, which narrows the chemical potentials' range or fixes them.", "At a charge of −1 the defect can capture a hole from the valence-band top, which frees 0.43 eV. Its luminescence isn't settled, since its levels aren't, so these numbers are only for information. The atoms then move, by 8.6 amu^½ Å in mass-weighted distance, and give 0.20 eV to phonons, so the emission peaks at 0.23 eV. By the forces that set off that motion, the phonons' mean energy is 15 meV, and so the Huang–Rhys factor is 13. That makes the band 0.13 eV wide at half its height in the cold, and 0.24 eV at 300 K. The two states' parabolas cross 0.07 eV up, which is the classical barrier to capture without light. Any error in HSE06's gap passes into these energies.", "At a charge of +3 and +1 at least one starting structure didn't settle, or rearranged the whole cell, and is left out. It didn't settle on every site, so a lower one may have been missed.", "These further numbers aren't settled. States at a charge of +3 and +1 aren't counted, since the whole cell rearranged. If they are counted, then by r²SCAN+rVV10's own states, at +3, +1, 0, −1, −2 and −3, (+1/−1) lies 0.16 eV below the conduction-band bottom, and the uncounted state at a charge of +3 misses being stable by 0.15 eV. The formation energy in mid-gap is then 1.23 eV, under the conditions of growth that favour the defect most.", "The remaining notes are on the crystal's structure and ground state.", "Another structure of this formula, one built by analogy with a form of CdP₂, in space group Pna2_1, lies 37 meV per atom below the crystal."], "on_the_method": {"known_error": "This sort of defect wasn't checked systematically, but donors' levels deeper than 0.1 eV were 0.4 eV from measured ones on average, and anion vacancies' 0.6 eV; formation energies were 0.5 eV off for Schottky and Frenkel pairs, nearly all in halides, and a like calculation of neutral oxygen vacancies was 0.8 eV off."}}, "run_times": {"this_property": ["Our DFT code, r²SCAN single point, 2 runs (3 atoms): 5 s (144 k-points) and 8 s (722 k-points) on 4 vCPUs (AMD EPYC).", "Our DFT code, r²SCAN single point with band energies, 2 runs (3 atoms, 432 k-points): 6 s (bands at 63 k-points) and 11 s (bands at 210 k-points) on 4 vCPUs (AMD EPYC).", "Our DFT code, HSE06 single point with band energies (3 atoms, 256 k-points, bands at 8 k-points): 59 s on 16 vCPUs (AMD EPYC).", "Our DFT code, r²SCAN single point with band energies (3 atoms, 432 k-points, bands at 4 k-points): 8 s on 4 vCPUs (AMD EPYC).", "Our DFT code, r²SCAN DFPT Γ-point phonons, permittivity and Born charges with their ground state (3 atoms, 432 k-points, 4,000-point k-mesh for the density and further k-points of its own for the field's response): 3.2 min on 4 vCPUs (AMD EPYC).", "pydefect, finite-size charge corrections, 27 runs: 2 to 3 s each on 4 vCPUs, summing to 62 s.", "Its runs, timed or not, include those on the perfect crystal, and any on an element, but not those behind its hull of competing phases."]}}